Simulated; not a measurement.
{"formula": "Cd4ZnSe5", "space_group": "R3m", "property": "surface energy and band edges", "of": {"face": "(0 1 -1 20)", "terminations": ["Cd4ZnSe5, with Cd4ZnSe5 at 2.13 Å beneath it as cut", "Cd4ZnSe5, with Cd4ZnSe5 at 2.13 Å beneath it as cut"]}, "method": {"name": "r²SCAN+rVV10 on a slab, with HSE06 for the band edges that are marked so", "program": "dft", "known_error": "In our tests on ten faces, ionisation energies were on average 0.4 eV off in HSE06 and 0.8 in r²SCAN, and up to 1.1 and 1.7 too low (MgO), and seven faces' affinities 0.3 and 0.4 eV off on average, and up to 0.9 and 1.2; the surface energy is untested."}, "notes": ["The cut breaks 6.3 Cd–Se (2.62 to 2.64 Å) and 1.6 Zn–Se (2.44 to 2.54 Å) bonds per nm², for the two new faces together.", "The slab's two sides end in the same planes, but their atoms may lie differently, so its energy and stress are their means, and any pair of numbers has one for each.", "The slab is bare and stoichiometric. A learned potential (PET-OMat) chose its cut and starting positions, from which r²SCAN+rVV10 relaxed it, with its middle held. A reconstruction may have been missed."], "caution": "Some of these results are doubtful; see the notes after them.", "values": {"mean_surface_energy_J_per_m2": 0.47, "ionisation_energy_eV": [5.97, 5.84], "electron_affinity_eV": [4.91, 4.79], "ionisation_energy_hse06_eV": [6.25, 6.12], "electron_affinity_hse06_eV": [4.68, 4.55], "mean_tensile_surface_stress_averaged_over_directions_N_per_m": 0.3, "outer_atoms_move_out_from_slab_middle_A": [{"Se": {"least": 0.0, "greatest": 0.26}, "Cd": -0.47, "Zn": -0.68}, {"Se": {"least": -0.14, "greatest": 0.27}, "Cd": -0.51, "Zn": -0.68}]}, "structure": {"cell": {"a": 4.24, "c": 52.336}, "sites": [["Cd", "3a", 0, 0, 0], ["Cd", "3a", 0, 0, 0.1965], ["Cd", "3a", 0, 0, 0.4018], ["Cd", "3a", 0, 0, 0.5983], ["Zn", "3a", 0, 0, 0.7986], ["Se", "3a", 0, 0, 0.0503], ["Se", "3a", 0, 0, 0.2468], ["Se", "3a", 0, 0, 0.4523], ["Se", "3a", 0, 0, 0.6485], ["Se", "3a", 0, 0, 0.8452]], "relaxed_in": "r²SCAN+rVV10", "starting_structure": "a calculated one from the Alexandria database", "slab": {"atoms": 80, "thickness_A": 17.0, "surface_cell": {"a": 4.24, "b": 30.06, "gamma": 90.0}}}, "ground_state": {"method": "r²SCAN+rVV10", "program": "dft", "energy_above_hull_meV_per_atom": 18, "magnetic_order": "none"}, "notes_on_the_results": {"notes": ["Relaxing moves Zn atoms by up to 1.0 Å, so the values are of a face that has rearranged, and may no longer end as it was cut.", "The remaining notes are on the crystal's structure and ground state.", "At its size, the gap in r²SCAN+rVV10 is typically 20 to 40% too narrow, by our tests, and can be under half the real one."]}, "run_times": {"this_property": ["The learned potential PET-OMat, first guess at the structure, which DFT may not use (10 atoms): 14 s on 4 vCPUs (AMD EPYC).", "The learned potential PET-OMat, screening and relaxations of candidate slabs, 4 runs (at most 128 atoms): from 41 s (1 face) to 3.5 min (14 faces) on 16 vCPUs, summing to 7.5 min.", "r²SCAN+rVV10 relaxation in a fixed cell, 4 runs (cell with vacuum): from 35 s (50 atoms, 3 k-points, 4 steps) to 2.5 min (80 atoms, 4 k-points, 5 steps) on 16 vCPUs (AMD EPYC), summing to 5.4 min.", "r²SCAN+rVV10 single point, 6 runs: from 20 s (10 atoms, 72 k-points) to 5.5 min (50 atoms, 5 k-points, cell with vacuum) on 4 vCPUs, summing to 9.7 min.", "r²SCAN+rVV10 single point, 15 runs: from 14 s (50 atoms, 2 k-points, cell with vacuum) to 10 min (80 atoms, 32 k-points, cell with vacuum) on 16 vCPUs (AMD EPYC), summing to 45 min.", "r²SCAN+rVV10 single point with band energies, 2 runs (80 atoms, cell with vacuum): 5.2 min (5 k-points, bands at 15 k-points) and 6.5 min (6 k-points, bands at 17 k-points) on 16 vCPUs (AMD EPYC).", "r²SCAN+rVV10 single point with band energies, 2 runs (10 atoms, bands at 1 k-point): 6 s (25 k-points) and 9 s (64 k-points) on 4 vCPUs (AMD EPYC).", "HSE06 single point (10 atoms, 64 k-points): 36 s on 16 vCPUs (AMD EPYC).", "HSE06 single point, 2 runs (50 atoms, cell with vacuum): 39 min (2 k-points) and 66 min (3 k-points) on 16 vCPUs (AMD EPYC).", "Together these used 47 vCPU-hours.", "These runs were for 6 cuts of its faces together."]}}